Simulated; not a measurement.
{"formula": "Tl4SF2", "space_group": "Cmcm", "property": "orbital make-up of the electronic states", "method": {"name": "r²SCAN+rVV10, with Löwdin's projections of the states", "program": "our DFT code", "known_error": "In our tests on 61 crystals, our DFT code and VASP agreed within 0.05 eV on a centre and 1 point on a share nine times in ten, but another choice of orbitals often changes a share by 10 to 60% of itself, and typically moves a centre by 0.1 eV, or by 0.3 for an early metal's d and 0.7 for a metal's p."}, "notes": ["Our DFT code projects the states on free atoms' orbitals, made orthogonal by Löwdin's method, and our own script averages over energy, so counts and shares are approximate.", "A shell's centre is the mean energy of the middle 80% of its filled states, over all its element's atoms, and its marks are the means around their 10% and 90% points. Its count includes its share of the bonds, so a formally empty shell has one too.", "What a shell has below the lowest energy that is counted, as in the 2s bands of N, O and F, is left out, so its count can be short.", "Energies are from the valence-band top, and states are counted down to −12 eV, or −17 for Tl 6s. A shell may have gaps between its marks, so its centre is a mean and needn't be a level. Weight in a distant band can pull a mark far out, and the centre too.", "The shares of the highest filled and the lowest empty state are means over any states that are degenerate with them. Those within 0.3 eV can differ, since a flatter band nearby can outweigh that state.", "The rest of the states lies in shells that aren't named, such as most elements' outer s, or in no orbital, as between the atoms.", "These states are calculated without spin–orbit coupling, which would split Tl 6p.", "The remaining notes are on the crystal's structure and ground state.", "Without spin–orbit coupling, a narrow gap in r²SCAN+rVV10 of a compound of Sb, Te, Hg or Tl can be too wide as well as too narrow.", "With spin–orbit coupling a gap in r²SCAN+rVV10 is usually too narrow, so it needn't be nearer the real one than the gap without."], "values": {"filled_shells": {"Tl 6s": {"electrons_per_atom": 1.7, "centre_eV": -4.62, "lower_mark_eV": -6.7, "upper_mark_eV": -1.4}, "Tl 6p": {"electrons_per_atom": 0.8, "centre_eV": -3.93, "lower_mark_eV": -7.3, "upper_mark_eV": -1.1}, "S 3p": {"electrons_per_atom": 4.6, "centre_eV": -1.93, "lower_mark_eV": -5.1, "upper_mark_eV": -0.8}, "F 2p": {"electrons_per_atom": 5.6, "centre_eV": -4.47, "lower_mark_eV": -6.2, "upper_mark_eV": -2.8}}, "shares_within_0.3_eV_of_the_valence_band_top_percent": {"S 3p": 46, "Tl 6s": 33, "Tl 6p": 12, "F 2p": 8, "the rest": 1}, "shares_within_0.3_eV_of_the_conduction_band_bottom_percent": {"Tl 6p": 73, "Tl 6s": 6, "S 3p": 4, "F 2p": 4, "the rest": 13}, "shares_of_the_highest_filled_state_percent": {"S 3p": 40, "Tl 6s": 35, "F 2p": 13, "Tl 6p": 11, "the rest": 1}, "shares_of_the_lowest_empty_state_percent": {"Tl 6p": 77, "F 2p": 6, "S 3p": 2, "Tl 6s": 1, "the rest": 14}}, "structure": {"cell": {"a": 4.054, "b": 12.714, "c": 13.16}, "sites": [["Tl", "4a", 0, 0, 0], ["Tl", "4c", 0, 0.4289, 0.25], ["Tl", "8f", 0, 0.2724, 0.6241], ["S", "4c", 0, 0.0878, 0.25], ["F", "8f", 0, 0.366, 0.0408]], "relaxed_in": "r²SCAN+rVV10", "starting_structure": "a calculated one from the Alexandria database"}, "ground_state": {"method": "r²SCAN+rVV10", "program": "our DFT code", "energy_above_hull_meV_per_atom": 68, "magnetic_order": "none"}, "run_times": {"this_property": ["Our DFT code, r²SCAN+rVV10 single point with density of states (14 atoms, 147 k-points, 980-point k-mesh for the density of states): 62 s on 16 vCPUs (Intel Xeon)."]}}